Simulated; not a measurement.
{"formula": "CrAu6Ga", "space_group": "Fmmm", "property": "Bader charges", "method": {"name": "r²SCAN, with Bader's analysis of the density", "program": "our DFT code", "known_error": "In our tests on over 100 crystals, our DFT code's and VASP's mean charges of an element differed by 0.01 e in the median, and by about 0.3 e at most, in perchlorates, where our DFT code's match a calculation with all the electrons."}, "notes": ["Sites are numbered by element in the order of the structure's list, and are given only where an element's atoms differ by 0.05 e or more.", "A Bader charge is not an oxidation state: in a salt it's usually smaller, and in an alloy it also counts how the atoms share the space.", "Our own script averages the atoms' charges, and gives any maximum of the density on a bond between two like atoms of a non-metal or metalloid to those atoms.", "Electrons between the atoms, as in an electride, count as an atom's unless the density has a maximum there.", "The values leave out spin–orbit coupling.", "The remaining notes are on the crystal's structure and ground state.", "r²SCAN puts the magnetic metals Cr, Fe and Co too low in energy beside many of their compounds, so one that has been made can seem unstable, most of all where that element is among its competing phases.", "r²SCAN can give a metal moments that are too large, or that the real one lacks, and can choose the wrong order."], "caution": "The crystal's structure or ground state is in some doubt; see the notes after the results.", "values": {"mean_charges_e": {"Cr": 1.02, "Au": -0.29, "Ga": 0.7}, "charges_of_unlike_sites_e": {"Au1": -0.12, "Au2": -0.37}, "mean_basin_volumes_Å3": {"Cr": 10.9, "Au": 18.8, "Ga": 12.7}}, "structure": {"cell": {"a": 6.05, "b": 7.238, "c": 12.431}, "sites": [["Cr", "4a", 0, 0, 0], ["Au", "8i", 0, 0, 0.2467], ["Au", "16j", 0.25, 0.25, 0.1177], ["Ga", "4b", 0, 0, 0.5]], "relaxed_in": "r²SCAN", "starting_structure": "a calculated one from the Alexandria database"}, "ground_state": {"method": "r²SCAN", "program": "our DFT code", "energy_above_hull_meV_per_atom": 49, "magnetic_order": "antiferromagnetic"}, "notes_on_the_results": {"notes": ["The remaining notes are on the crystal's structure and ground state.", "In its magnetic order, a distortion shifts atoms by up to 0.02 Å, which is averaged out in the structure that is given."]}, "run_times": {"this_property": ["Our DFT code, r²SCAN single point with Bader charges (32 atoms, 192 k-points, spin-polarised): 2.1 min on 16 vCPUs (AMD EPYC)."]}}